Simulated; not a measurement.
{"formula": "La2NbIr4Si3", "space_group": "P-4m2", "property": "orbital make-up of the electronic states", "method": {"name": "r²SCAN, with Löwdin's projections of the states", "program": "our DFT code", "known_error": "In our tests on 61 crystals, our DFT code and VASP agreed within 0.05 eV on a centre and 1 point on a share nine times in ten, but another choice of orbitals often changes a share by 10 to 60% of itself, and typically moves a centre by 0.1 eV, or by 0.3 for an early metal's d and 0.7 for a metal's p."}, "notes": ["Our DFT code projects the states on free atoms' orbitals, made orthogonal by Löwdin's method, and our own script averages over energy, so counts and shares are approximate.", "A shell's centre is the mean energy of the middle 80% of its filled states, over all its element's atoms, and its marks are the means around their 10% and 90% points. Its count includes its share of the bonds, so a formally empty shell has one too.", "Energies are from the Fermi level, and states are counted down to −12 eV, or −17 for La 5d, Nb 4d and Si 3p. A shell may have gaps between its marks, so its centre is a mean and needn't be a level. Weight in a distant band can pull a mark far out, and the centre too.", "Densities of states are of both spins, and are converged to about 5%, except beside narrow peaks and in dips. Those at the Fermi level are averaged over about 0.1 eV, so beside a steep edge they take in its tail.", "The rest of the states lies in shells that aren't named, such as most elements' outer s, or in no orbital, as between the atoms. Most metals' empty p shells aren't projected on, so their neighbours' counts and shares take in part of that weight.", "The d shell of La is wide enough to take in part of the neighbours' states, so its weight in the filled states and at the Fermi level can be too high.", "The f shell of La is empty in the free atom, so its count is mixed in from other states, and its weight in the filled states and at the Fermi level depends much on the projection.", "These states are calculated without spin–orbit coupling, which would split Ir 5d."], "caution": "The crystal's structure or ground state is in some doubt; see the notes after the results.", "values": {"filled_shells": {"La 5d": {"electrons_per_atom": 2.2, "centre_eV": -2.79, "lower_mark_eV": -7.4, "upper_mark_eV": -0.3}, "La 4f": {"electrons_per_atom": 0.2, "centre_eV": -2.17, "lower_mark_eV": -5.0, "upper_mark_eV": -0.2}, "Nb 4d": {"electrons_per_atom": 4.2, "centre_eV": -2.87, "lower_mark_eV": -5.7, "upper_mark_eV": -0.3}, "Ir 5d": {"electrons_per_atom": 8.0, "centre_eV": -3.36, "lower_mark_eV": -5.4, "upper_mark_eV": -1.6}, "Si 3p": {"electrons_per_atom": 2.8, "centre_eV": -4.0, "lower_mark_eV": -6.5, "upper_mark_eV": -0.8}}, "states_at_the_fermi_level_per_eV_per_atom": 0.67, "mean_states_per_eV_per_atom_in_ranges_from_the_fermi_level": {"−1.5 to 0 eV": 0.55, "−0.3 to 0 eV": 0.6, "0 to 0.3 eV": 0.52, "0 to 1.5 eV": 0.45}, "shares_at_the_fermi_level_percent": {"Nb 4d": 28, "La 5d": 24, "Ir 5d": 22, "Si 3p": 13, "La 4f": 3, "the rest": 10}, "states_at_the_fermi_level_per_eV_per_atom_of_its_element": {"La 5d": 0.81, "La 4f": 0.11, "Nb 4d": 1.85, "Ir 5d": 0.37, "Si 3p": 0.3}}, "structure": {"cell": {"a": 4.195, "c": 10.372}, "sites": [["La", "2g", 0, 0.5, 0.2555], ["Nb", "1a", 0, 0, 0], ["Ir", "1c", 0.5, 0.5, 0.5], ["Ir", "1d", 0, 0, 0.5], ["Ir", "2g", 0, 0.5, 0.8603], ["Si", "1b", 0.5, 0.5, 0], ["Si", "2g", 0, 0.5, 0.6222]], "relaxed_in": "r²SCAN", "starting_structure": "a calculated one from the Alexandria database"}, "ground_state": {"method": "r²SCAN", "program": "our DFT code", "energy_above_hull_meV_per_atom": 20, "magnetic_order": "ferromagnetic", "kind_of_order_is_decided_in_this_method": false}, "notes_on_the_results": {"notes": ["Within 1.5 eV of the Fermi level the density of states, per eV and atom and averaged over about 0.1 eV, is highest (0.68) at −0.45 eV. Within 1.5 eV of the Fermi level it is lowest (0.24) at +1.40 eV.", "The remaining notes are on the crystal's structure and ground state.", "The magnetic order is undecided, since the lowest states are too close to rank with confidence. DFT often gives a metal weak moments that the real one lacks, so this one's may not be real.", "The moments vanish in a run with spin–orbit coupling, so the magnetic order that is given may exist only without it."]}, "run_times": {"this_property": ["Our DFT code, r²SCAN single point with density of states, 2 runs (10 atoms, 1,792-point k-mesh for the density of states, spin-polarised): 76 s (324 k-points) and 2.1 min (1,014 k-points) on 16 vCPUs (AMD EPYC)."]}}